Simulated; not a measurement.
{"formula": "MnIrSi", "space_group": "Pnma", "property": "magnetic moments under pressure", "method": {"name": "r²SCAN, from cells of slightly less and more volume with the shape and atoms relaxed, at 0 K", "program": "dft", "known_error": "In our tests of r²SCAN on three strongly magnetic metals, the net moment's fall with pressure was within 12% of the measured one in two of them, but three times too small in YFe₂, and in 29 crystals whose d ln m/d ln V was 1 or more, another meta-GGA found no magnetic order in half, and typically differed by a factor of two in the rest."}, "notes": ["r²SCAN can give V, Cr or Mn moments that are too large, or that the real metal lacks, and may then make it far too soft. In one test, on ten metals in which a third or more of the atoms were of those elements and had at least 1 μB, three bulk moduli were 24 to 43% below the measured ones, and the rest within 18%.", "The values leave out spin–orbit coupling.", "The remaining notes are on the crystal's structure and ground state.", "r²SCAN can give a metal moments that are too large, or that the real one lacks, and can choose the wrong order.", "r²SCAN's large moments on Mn made several metals' volumes over 5% too large in our tests."], "caution": "The crystal's structure or ground state is in some doubt; see the notes after the results.", "structure": {"cell": {"a": 6.248, "b": 3.835, "c": 7.12}, "sites": [["Mn", "4c", 0.0239, 0.25, 0.1727], ["Ir", "4c", 0.1609, 0.25, 0.5604], ["Si", "4c", 0.2807, 0.25, 0.8717]], "relaxed_in": "r²SCAN", "starting_structure": "a calculated one from the Materials Project"}, "values": {"log_moment_slope_with_log_volume": 0.58, "hydrostatic_bulk_modulus_GPa": 175}, "ground_state": {"method": "r²SCAN", "program": "dft", "energy_above_hull_meV_per_atom": 0, "magnetic_order": "antiferromagnetic"}, "notes_on_the_results": {"notes": ["With 2% less and more volume (steps of 0.02 in ln V), and the shape and atoms relaxed, in the same magnetic order, the pressure changes by +3.66 and −3.34 GPa, which is a bulk modulus of 175 GPa. Each 1% of volume changes a by 0.48%, b by 0.35% and c by 0.17%.", "The integral of the spin density's size, which is 1.45 μB per atom, changes by −1.19% when squeezed and by +1.14% when stretched, so d ln m/d ln V is 0.58.", "The remaining notes are on the crystal's structure and ground state.", "In its magnetic order, a distortion shifts atoms by up to 0.01 Å, which is averaged out in the structure that is given."]}, "run_times": {"this_property": ["r²SCAN relaxation in a fixed cell, 7 runs (24 atoms, 264 k-points, spin-polarised): from 40 s (1 step) to 80 s (4 steps) on 16 vCPUs (AMD EPYC), summing to 7.0 min."]}}